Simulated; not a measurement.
{"formula": "C27H28AsI2PPd", "space_group": "P1", "property": "electric field gradients and quadrupole couplings", "method": {"name": "r²SCAN+rVV10", "program": "dft", "known_error": "In our tests on 74 crystals, 83 quadrupole couplings of various elements lay typically 10% from the measured ones, and within 25% four times in five, though small ones can be far off."}, "notes": ["The gradients are for atoms at rest. Vzz is the tensor's principal value of largest size. A coupling is the size of eQVzz/h, for the isotope's tabulated quadrupole moment Q (Stone, IAEA, INDC(NDS)-0833, 2021). A site's number counts its element's sites in the structure's order.", "Spin–orbit coupling is left out, which can move the gradients at and beside I. In our tests it moved some heavy elements' by next to nothing, and Bi's in Bi₂Se₃ by over half.", "Our tests had no ²H. Where water or a CH₃, NH₃ or NH₄ group turns, a measured coupling is an average, and can be far smaller.", "The remaining notes are on the crystal's structure and ground state.", "In a crystal of molecules, the gap in r²SCAN+rVV10 was typically 35 to 45% narrower than by G₀W₀ in our tests."], "caution": "Some of these results are doubtful; see the notes after them.", "values": {"sites": {"Pd": {"Vzz_1e21_V_per_m2": null}, "C1": {"Vzz_1e21_V_per_m2": 2.84, "asymmetry": 0.19}, "C2": {"Vzz_1e21_V_per_m2": 3.21, "asymmetry": 0.08}, "C3": {"Vzz_1e21_V_per_m2": -1.9, "asymmetry": 0.9}, "C4": {"Vzz_1e21_V_per_m2": 3.45, "asymmetry": 0.03}, "C5": {"Vzz_1e21_V_per_m2": 3.34, "asymmetry": 0.22}, "C6": {"Vzz_1e21_V_per_m2": 3.1, "asymmetry": 0.1}, "C7": {"Vzz_1e21_V_per_m2": 1.93, "asymmetry": 0.92}, "C8": {"Vzz_1e21_V_per_m2": 3.35, "asymmetry": 0.15}, "C9": {"Vzz_1e21_V_per_m2": 3.18, "asymmetry": 0.15}, "C10": {"Vzz_1e21_V_per_m2": 3.12, "asymmetry": 0.05}, "C11": {"Vzz_1e21_V_per_m2": 0.69, "asymmetry": 0.45}, "C12": {"Vzz_1e21_V_per_m2": 2.94, "asymmetry": 0.09}, "C13": {"Vzz_1e21_V_per_m2": 3.4, "asymmetry": 0.06}, "C14": {"Vzz_1e21_V_per_m2": -1.81, "asymmetry": 0.94}, "C15": {"Vzz_1e21_V_per_m2": 3.11, "asymmetry": 0.09}, "C16": {"Vzz_1e21_V_per_m2": 2.83, "asymmetry": 0.16}, "C17": {"Vzz_1e21_V_per_m2": 1.75, "asymmetry": 0.36}, "C18": {"Vzz_1e21_V_per_m2": 0.81, "asymmetry": 0.55}, "C19": {"Vzz_1e21_V_per_m2": -1.92, "asymmetry": 0.84}, "C20": {"Vzz_1e21_V_per_m2": -1.24, "asymmetry": 0.88}, "C21": {"Vzz_1e21_V_per_m2": 3.29, "asymmetry": 0.06}, "C22": {"Vzz_1e21_V_per_m2": 0.94, "asymmetry": 0.4}, "C23": {"Vzz_1e21_V_per_m2": -2.2, "asymmetry": 0.51}, "C24": {"Vzz_1e21_V_per_m2": 1.39, "asymmetry": 0.96}, "C25": {"Vzz_1e21_V_per_m2": 3.11, "asymmetry": 0.08}, "C26": {"Vzz_1e21_V_per_m2": -0.93, "asymmetry": 0.42}, "C27": {"Vzz_1e21_V_per_m2": 2.75, "asymmetry": 0.16}, "As": {"Vzz_1e21_V_per_m2": -9.81, "asymmetry": 0.6, "isotope": "75As", "quadrupole_coupling_size_MHz": 73.8, "highest_NQR_line_MHz": 39.1}, "P": {"Vzz_1e21_V_per_m2": -5.28, "asymmetry": 0.1}, "H1": {"Vzz_1e21_V_per_m2": 2.85, "asymmetry": 0.06, "isotope": "2H", "quadrupole_coupling_size_MHz": 0.197, "highest_NQR_line_MHz": 0.15}, "H2": {"Vzz_1e21_V_per_m2": 2.82, "asymmetry": 0.05, "isotope": "2H", "quadrupole_coupling_size_MHz": 0.195, "highest_NQR_line_MHz": 0.149}, "H3": {"Vzz_1e21_V_per_m2": 2.86, "asymmetry": 0.07, "isotope": "2H", "quadrupole_coupling_size_MHz": 0.198, "highest_NQR_line_MHz": 0.152}, "H4": {"Vzz_1e21_V_per_m2": 2.76, "asymmetry": 0.07, "isotope": "2H", "quadrupole_coupling_size_MHz": 0.191, "highest_NQR_line_MHz": 0.147}, "H5": {"Vzz_1e21_V_per_m2": 2.87, "asymmetry": 0.06, "isotope": "2H", "quadrupole_coupling_size_MHz": 0.198, "highest_NQR_line_MHz": 0.152}, "H6": {"Vzz_1e21_V_per_m2": 2.83, "asymmetry": 0.07, "isotope": "2H", "quadrupole_coupling_size_MHz": 0.195, "highest_NQR_line_MHz": 0.15}, "H7": {"Vzz_1e21_V_per_m2": 2.74, "asymmetry": 0.03, "isotope": "2H", "quadrupole_coupling_size_MHz": 0.189, "highest_NQR_line_MHz": 0.143}, "H8": {"Vzz_1e21_V_per_m2": 2.74, "asymmetry": 0.03, "isotope": "2H", "quadrupole_coupling_size_MHz": 0.189, "highest_NQR_line_MHz": 0.143}, "H9": {"Vzz_1e21_V_per_m2": 2.83, "asymmetry": 0.04, "isotope": "2H", "quadrupole_coupling_size_MHz": 0.195, "highest_NQR_line_MHz": 0.148}, "H10": {"Vzz_1e21_V_per_m2": 2.86, "asymmetry": 0.06, "isotope": "2H", "quadrupole_coupling_size_MHz": 0.198, "highest_NQR_line_MHz": 0.151}, "H11": {"Vzz_1e21_V_per_m2": 2.86, "asymmetry": 0.06, "isotope": "2H", "quadrupole_coupling_size_MHz": 0.198, "highest_NQR_line_MHz": 0.151}, "H12": {"Vzz_1e21_V_per_m2": 2.84, "asymmetry": 0.05, "isotope": "2H", "quadrupole_coupling_size_MHz": 0.196, "highest_NQR_line_MHz": 0.15}, "H13": {"Vzz_1e21_V_per_m2": 2.87, "asymmetry": 0.07, "isotope": "2H", "quadrupole_coupling_size_MHz": 0.198, "highest_NQR_line_MHz": 0.152}, "H14": {"Vzz_1e21_V_per_m2": 2.86, "asymmetry": 0.02, "isotope": "2H", "quadrupole_coupling_size_MHz": 0.198, "highest_NQR_line_MHz": 0.149}, "H15": {"Vzz_1e21_V_per_m2": 2.85, "asymmetry": 0.05, "isotope": "2H", "quadrupole_coupling_size_MHz": 0.197, "highest_NQR_line_MHz": 0.15}, "H16": {"Vzz_1e21_V_per_m2": 2.79, "asymmetry": 0.04, "isotope": "2H", "quadrupole_coupling_size_MHz": 0.193, "highest_NQR_line_MHz": 0.146}, "H17": {"Vzz_1e21_V_per_m2": 2.79, "asymmetry": 0.03, "isotope": "2H", "quadrupole_coupling_size_MHz": 0.193, "highest_NQR_line_MHz": 0.146}, "H18": {"Vzz_1e21_V_per_m2": 2.66, "asymmetry": 0.01, "isotope": "2H", "quadrupole_coupling_size_MHz": 0.184, "highest_NQR_line_MHz": 0.138}, "H19": {"Vzz_1e21_V_per_m2": 2.88, "asymmetry": 0.05, "isotope": "2H", "quadrupole_coupling_size_MHz": 0.199, "highest_NQR_line_MHz": 0.152}, "H20": {"Vzz_1e21_V_per_m2": 2.78, "asymmetry": 0.04, "isotope": "2H", "quadrupole_coupling_size_MHz": 0.192, "highest_NQR_line_MHz": 0.146}, "H21": {"Vzz_1e21_V_per_m2": 2.7, "asymmetry": 0.03, "isotope": "2H", "quadrupole_coupling_size_MHz": 0.187, "highest_NQR_line_MHz": 0.141}, "H22": {"Vzz_1e21_V_per_m2": 2.85, "asymmetry": 0.03, "isotope": "2H", "quadrupole_coupling_size_MHz": 0.197, "highest_NQR_line_MHz": 0.149}, "H23": {"Vzz_1e21_V_per_m2": 2.72, "asymmetry": 0.03, "isotope": "2H", "quadrupole_coupling_size_MHz": 0.188, "highest_NQR_line_MHz": 0.142}, "H24": {"Vzz_1e21_V_per_m2": 2.7, "asymmetry": 0.01, "isotope": "2H", "quadrupole_coupling_size_MHz": 0.186, "highest_NQR_line_MHz": 0.14}, "H25": {"Vzz_1e21_V_per_m2": 2.79, "asymmetry": 0.05, "isotope": "2H", "quadrupole_coupling_size_MHz": 0.193, "highest_NQR_line_MHz": 0.147}, "H26": {"Vzz_1e21_V_per_m2": 2.78, "asymmetry": 0.04, "isotope": "2H", "quadrupole_coupling_size_MHz": 0.192, "highest_NQR_line_MHz": 0.146}, "H27": {"Vzz_1e21_V_per_m2": 2.85, "asymmetry": 0.07, "isotope": "2H", "quadrupole_coupling_size_MHz": 0.197, "highest_NQR_line_MHz": 0.151}, "H28": {"Vzz_1e21_V_per_m2": 2.86, "asymmetry": 0.08, "isotope": "2H", "quadrupole_coupling_size_MHz": 0.198, "highest_NQR_line_MHz": 0.152}, "I1": {"Vzz_1e21_V_per_m2": 50.1, "asymmetry": 0.26, "Vzz_axis": "towards a neighbouring Pd", "isotope": "127I", "quadrupole_coupling_size_MHz": 833, "highest_NQR_line_MHz": 247}, "I2": {"Vzz_1e21_V_per_m2": 52.3, "asymmetry": 0.29, "Vzz_axis": "towards a neighbouring Pd", "isotope": "127I", "quadrupole_coupling_size_MHz": 871, "highest_NQR_line_MHz": 257}}}, "structure": {"cell": {"a": 8.893, "b": 8.898, "c": 9.249, "alpha": 98, "beta": 110.92, "gamma": 98.31}, "sites": [["Pd", "1a", 0.005, -0.0029, -0.0029], ["C", "1a", 0.0172, 0.3124, 0.4809], ["C", "1a", 0.0511, 0.4655, 0.5605], ["C", "1a", 0.0564, 0.2768, 0.3478], ["C", "1a", 0.1243, 0.5845, 0.509], ["C", "1a", 0.1249, 0.3974, 0.2941], ["C", "1a", 0.1594, 0.55, 0.3748], ["C", "1a", 0.2042, 0.0139, 0.3888], ["C", "1a", 0.2365, 0.0401, 0.5504], ["C", "1a", 0.3094, 0.9442, 0.3325], ["C", "1a", 0.3698, 0.9943, 0.6533], ["C", "1a", 0.363, 0.6596, 0.0198], ["C", "1a", 0.4437, 0.8995, 0.4366], ["C", "1a", 0.4733, 0.9239, 0.597], ["C", "1a", 0.5421, 0.7304, 0.0823], ["C", "1a", 0.5539, 0.4049, 0.6383], ["C", "1a", 0.5893, 0.5465, 0.7415], ["C", "1a", 0.6019, 0.8601, 0.0151], ["C", "1a", 0.6597, 0.5764, 0.2942], ["C", "1a", 0.6674, 0.6968, 0.1989], ["C", "1a", 0.6819, 0.0087, 0.1484], ["C", "1a", 0.6684, 0.3101, 0.6636], ["C", "1a", 0.6996, 0.1554, 0.0828], ["C", "1a", 0.7401, 0.5923, 0.8697], ["C", "1a", 0.8314, 0.7943, 0.2225], ["C", "1a", 0.8175, 0.355, 0.7934], ["C", "1a", 0.8426, 0.9714, 0.2684], ["C", "1a", 0.8545, 0.4971, 0.8964], ["As", "1a", 0.8018, 0.7969, 0.9993], ["P", "1a", 0.0317, 0.0758, 0.253], ["H", "1a", 0.0187, 0.492, 0.6621], ["H", "1a", 0.1506, 0.7035, 0.572], ["H", "1a", 0.1597, 0.0962, 0.5987], ["H", "1a", 0.1535, 0.3712, 0.1902], ["H", "1a", 0.2146, 0.6423, 0.3328], ["H", "1a", 0.2862, 0.9275, 0.2074], ["H", "1a", 0.2889, 0.7489, 0.0065], ["H", "1a", 0.3238, 0.5865, 0.9017], ["H", "1a", 0.3322, 0.5863, 0.0947], ["H", "1a", 0.3907, 0.0172, 0.7778], ["H", "1a", 0.4371, 0.3694, 0.5378], ["H", "1a", 0.5255, 0.846, 0.3926], ["H", "1a", 0.5003, 0.6206, 0.7198], ["H", "1a", 0.5115, 0.8791, 0.9077], ["H", "1a", 0.5804, 0.8914, 0.6771], ["H", "1a", 0.5376, 0.5016, 0.2507], ["H", "1a", 0.5792, 0.1644, 0.0011], ["H", "1a", 0.5973, 0.0183, 0.2095], ["H", "1a", 0.6409, 0.2004, 0.5824], ["H", "1a", 0.7477, 0.5031, 0.2906], ["H", "1a", 0.6951, 0.628, 0.4194], ["H", "1a", 0.7457, 0.2595, 0.1761], ["H", "1a", 0.7814, 0.1554, 0.0182], ["H", "1a", 0.8524, 0.0007, 0.3906], ["H", "1a", 0.9063, 0.2804, 0.814], ["H", "1a", 0.9387, 0.7548, 0.2944], ["H", "1a", 0.9603, 0.2224, 0.5243], ["H", "1a", 0.9725, 0.5335, 0.9955], ["I", "1a", 0.2606, 0.1999, 0.0022], ["I", "1a", 0.9216, 0.8758, 0.6929]], "relaxed_in": "r²SCAN+rVV10", "starting_structure": "a measured one from the Crystallography Open Database"}, "ground_state": {"method": "r²SCAN+rVV10", "program": "dft", "energy_above_hull_meV_per_atom": 153, "magnetic_order": "none"}, "notes_on_the_results": {"notes": ["In 10²¹ V/m², Vzz comes out as +2.57 (asymmetry 0.81) at Pd. That isn't given as a value, since it's what is left of large parts that cancel, on which our codes have disagreed.", "By Löwdin's projections, I1's p orbital along the axis of Vzz holds 1.61 electrons, and the two across it 1.94 each on average; I2's p orbital along the axis of Vzz holds 1.59 electrons, and the two across it 1.94 each on average. These counts move charge from anions to cations, so they compare only between sites with like neighbours, and to about 0.03 electron. In our tests such counts followed large changes of a gradient, but not always those of about 10%.", "Where the asymmetry is near 1, Vzz's sign and axis say little."]}, "run_times": {"this_property": ["r²SCAN+rVV10 single point with electric field gradients (60 atoms, 80 k-points): 77 s on 16 vCPUs (Intel Xeon).", "r²SCAN+rVV10 single point (60 atoms, 80 k-points): 46 s on 16 vCPUs (AMD EPYC).", "Together these used 33 vCPU-minutes."]}}